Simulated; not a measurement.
{"formula": "BaCuSn3", "space_group": "I4mm", "property": "Bader charges", "method": {"name": "r²SCAN, with Bader's analysis of the density", "program": "our DFT code", "known_error": "In our tests on over 100 crystals, our DFT code's and VASP's mean charges of an element differed by 0.01 e in the median, and by about 0.3 e at most, in perchlorates, where our DFT code's match a calculation with all the electrons."}, "notes": ["Sites are numbered by element in the order of the structure's list, and are given only where an element's atoms differ by 0.05 e or more.", "A Bader charge is not an oxidation state: in a salt it's usually smaller, and in an alloy it also counts how the atoms share the space.", "Our own script averages the atoms' charges, and gives any maximum of the density on a bond between two like atoms of a non-metal or metalloid to those atoms.", "Electrons between the atoms, as in an electride, count as an atom's unless the density has a maximum there.", "The values leave out spin–orbit coupling."], "values": {"mean_charges_e": {"Ba": 1.26, "Cu": -0.34, "Sn": -0.31}, "charges_of_unlike_sites_e": {"Sn1": -0.4, "Sn2": -0.26}, "mean_basin_volumes_Å3": {"Ba": 27.6, "Cu": 18.6, "Sn": 29.5}}, "structure": {"cell": {"a": 4.943, "c": 11.015}, "sites": [["Ba", "2a", 0, 0, 0], ["Cu", "2a", 0, 0, 0.3511], ["Sn", "2a", 0, 0, 0.5904], ["Sn", "4b", 0, 0.5, 0.2518]], "relaxed_in": "r²SCAN", "starting_structure": "a calculated one from the Open Quantum Materials Database"}, "ground_state": {"method": "r²SCAN", "program": "our DFT code", "energy_above_hull_meV_per_atom": 0, "magnetic_order": "none"}, "run_times": {"this_property": ["Our DFT code, r²SCAN single point with Bader charges (5 atoms, 600 k-points): 23 s on 4 vCPUs (AMD EPYC)."]}}